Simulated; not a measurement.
{"formula": "BaW2TeO9", "space_group": "P2_1", "property": "doping limits", "method": {"name": "r²SCAN supercells of the charged native defects, at one k-point, corrected for their size, and set against HSE06's band edges", "program": "VASP 6.6.1, with our DFT code for the band edges and the permittivity, and pydefect 0.10.1 for the correction", "known_error": "Where two crystals' limits differed by 0.75 eV or more, the one with the lower value had reached the higher measured carrier density in 26 of 26 p-type pairs, mostly against three oxides, and 36 of 47 n-type ones, and in wide gaps the limits can be too hopeful by 0.7 eV or more."}, "notes": ["The limits are from vacancies of Ba, W, Te and O; the vacancy of a whole TeO₄ ion; interstitial Ba, W, Te and O; the antisites O on Ba, O on Te, O on W, Ba on O, Te on O, Te on Ba, W on O, W on Ba, W on Te, Ba on Te and Te on W. Of the sites of O, only three were calculated. Net charges are in brackets, with any spin. With its electrons paired, each is taken at its usual charges, or, if it has none, at growing charges of both signs, up to one that is too great for it, and beyond 4 only as far as its ions' full charges lead. Unpaired electrons are tried where one of those states has a level for them. A listed state needn't be the defect's stable one anywhere in the gap, and at a high charge may include carriers that the host traps beside it. No molecular ion was calculated as an interstitial. The supercell has 104 atoms, and its images lie 11.6 Å apart. There, at one mean-value k-point, away from Γ, VASP relaxed 187 defect structures with PBEsol, and then, with r²SCAN, each defect's best at each charge that it held. A relaxation stops, often at its first step in the second functional, once it is predicted to gain under 4 meV more in the first or 8 meV in the second, and that gain is counted. One that runs out of steps may have up to 50 meV left. The size correction (after Kumagai and Oba) uses a static permittivity of 13 to 23 by axis.", "A limit is the Fermi level at which the first of these native defects costs nothing, and says nothing of whether a dopant dissolves or is shallow.", "The remaining notes are on the crystal's structure and ground state.", "A real form can lie above another if it is made at high pressure or temperature. DFT can also misrank two forms, as r²SCAN puts rutile above anatase, and hcp Co above bcc.", "In a wide-gap oxide of Ti, V, Nb, Ta, Mo or W, the gap in r²SCAN is typically 0 to 15% below the measured edge of absorption, by our tests."], "caution": "The crystal's structure or ground state is in some doubt; see the notes after the results.", "values": {"host_band_gap_eV": 4.61, "p_type_limit_above_valence_band_eV": null, "n_type_limit_below_conduction_band_eV": null, "growth_for_these_limits": "the best for each doping"}, "structure": {"cell": {"a": 5.518, "b": 7.471, "c": 8.914, "beta": 90.38}, "sites": [["Ba", "2a", 0.2339, 0, 0.4372], ["W", "2a", 0.2797, 0.5201, 0.2638], ["W", "2a", 0.2777, 0.6985, 0.8243], ["Te", "2a", 0.1231, 0.2588, 0.9134], ["O", "2a", 0.0117, 0.144, 0.7037], ["O", "2a", 0.0399, 0.4813, 0.8289], ["O", "2a", 0.0494, 0.3413, 0.1254], ["O", "2a", 0.2074, 0.6779, 0.0564], ["O", "2a", 0.2123, 0.7195, 0.6314], ["O", "2a", 0.2692, 0.3719, 0.416], ["O", "2a", 0.4668, 0.9047, 0.8562], ["O", "2a", 0.4826, 0.0463, 0.1712], ["O", "2a", 0.478, 0.6844, 0.3334]], "relaxed_in": "r²SCAN", "starting_structure": "a measured one from the Crystallography Open Database"}, "ground_state": {"method": "r²SCAN", "program": "our DFT code", "energy_above_hull_meV_per_atom": 8, "magnetic_order": "none"}, "notes_on_the_results": {"notes": ["Aligned by the mean electrostatic potential, HSE06's valence-band top lies 0.60 eV below r²SCAN's, and its conduction-band bottom 0.42 eV above r²SCAN's, whose gap is 3.59 eV with the supercell's settings. These values leave out spin–orbit coupling, which narrows the ground state's gap by 0.08 eV. HSE06 can make a gap this wide too narrow, and both limits too hopeful. In our tests the limits were up to 0.7 eV too hopeful in main-group oxides and nitrides, and the gaps fell shortest in salts, while those of titanates and a tantalate were about right. The chemical potentials are bounded by the crystal's competing phases, calculated in our DFT code with r²SCAN at 0 K, and by O₂ at 1000 K and 1 bar, with free energies from CODATA and the NIST-JANAF tables. Any lower form of its own formula is ignored.", "p-type limit: not settled, since the atoms didn't settle around one form of Te on O (6+), which might pin first. The structures that did settle put it at 1.89 eV or more, counted from the valence-band top into the gap. With the Fermi level at that value, the O vacancy (2+) costs nothing. This is with chemical potentials, counted from the elements at 0 K, of −6.90 eV for Ba, −5.95 eV for W, −0.97 eV for Te and −1.10 eV for O, in equilibrium with O₂ gas at 1000 K and 1 bar, solid TeO₂ from the Materials Project, solid WO₃ from the Materials Project and solid BaWO₄ from the Materials Project.", "In that growth, with the Fermi level at the valence-band top, the formation energies, in the order in which the donors would pin it, are −3.77 eV for the O vacancy (2+), −3.31 eV for Te on Ba (2+), −8.88 eV for interstitial Te (6+), −8.40 eV for Te on O (6+), −6.89 eV for interstitial Te (5+, spin 1/2), −9.60 eV for interstitial Te (7+, spin 1/2), −8.10 eV for interstitial W (6+), −5.32 eV for interstitial Te (4+), −10.59 eV for W on O (8+), −6.59 eV for Te on O (5+, spin 1/2), −5.26 eV for W on Ba (4+), −9.18 eV for interstitial W (7+, spin 1/2), −9.00 eV for Te on O (7+, spin 1/2), −3.70 eV for the O vacancy (3+, spin 1/2), −6.15 eV for interstitial W (5+, spin 1/2), −8.54 eV for W on O (7+, spin 1/2), −4.43 eV for Te on O (4+), −3.87 eV for the TeO₄ vacancy (4+), −1.93 eV for W on Te (2+), −5.71 eV for W on O (6+), −2.82 eV for interstitial Te (3+, spin 1/2), −2.61 eV for W on Ba (3+, spin 1/2), −3.37 eV for Ba on O (4+), −1.75 eV for the TeO₄ vacancy (3+, spin 1/2), −2.86 eV for W on O (5+, spin 1/2), −1.31 eV for Te on O (3+, spin 1/2), −1.55 eV for W on O (4+), −0.27 eV for Te on Ba (+, spin 1/2), −0.45 eV for Ba on O (3+, spin 1/2), 0.00 eV for interstitial Ba (2+), 0.16 eV for interstitial Ba (3+, spin 1/2), 0.39 eV for Te on O (2+), 1.19 eV for W on O (3+, spin 1/2), 2.78 eV for O on W (5+, spin 1/2), 3.34 eV for O on W (4+), 4.01 eV for O on W (3+, spin 1/2), 1.34 eV for W on Te (+, spin 1/2), 2.81 eV for Ba on O (2+), 3.22 eV for O on Ba (2+), 4.60 eV for W on O (2+), 5.03 eV for O on Te (2+, spin 1), 5.59 eV for O on W (2+, spin 1), 3.39 eV for Te on O (+, spin 1/2), 3.53 eV for O on Ba (+, spin 1/2), 5.80 eV for O on Te (+, spin 1/2), 6.59 eV for O on W (+, spin 1/2) and 8.05 eV for W on O (+, spin 1/2). Where a defect costs more at a greater charge, by these energies it never takes that charge with the Fermi level in the gap. For O on Ba (4+), O on Te (4+) and a lower form of O on W (4+) there is only a rough estimate from PBEsol, by which each would pin the Fermi level later. Around the O vacancy (2+), one O atom nearby moves 2.3 Å, into the empty site (so that the vacancy is then on that atom's site), and then has 2 W at 1.82 to 2.08 Å.", "n-type limit: not settled, since a calculation gave no energy for the W vacancy (6−), which might pin first. The structures that did settle put it at 1.04 eV or more, counted from the conduction-band bottom into the gap. With the Fermi level at that value, the Ba vacancy (2−) costs nothing. This is with chemical potentials, counted from the elements at 0 K, of −6.41 eV for Ba, −4.49 eV for W, 0.00 eV for Te and −1.59 eV for O, in equilibrium with elemental Te, solid TeO₂ from the Materials Project, solid WO₃ from the Materials Project and solid BaWO₄ from the Materials Project.", "In that growth, with the Fermi level at the conduction-band bottom, the formation energies, in the order in which the acceptors would pin it, are −2.08 eV for the Ba vacancy (2−), −2.06 eV for Te on W (2−), −2.04 eV for Ba on Te (2−), −3.89 eV for the Te vacancy (4−), −1.16 eV for interstitial O (2−), −1.57 eV for the Te vacancy (3−, spin 1/2), −2.54 eV for O on W (6−), −1.51 eV for O on W (5−, spin 1/2), −0.23 eV for Te on W (−, spin 1/2), −0.68 eV for O on Te (4−), −0.10 eV for O on W (8−), 0.09 eV for O on W (7−, spin 1/2), 0.15 eV for O on W (4−), 1.23 eV for O on Te (3−, spin 1/2), 1.53 eV for O on W (3−, spin 1/2), 2.12 eV for Te on O (4−), 2.44 eV for Te on O (3−, spin 1/2), 1.80 eV for O on Ba (2−), 2.41 eV for O on Te (2−), 5.01 eV for W on O (4−), 2.97 eV for Te on O (2−), 1.76 eV for interstitial O (−, spin 1/2), 5.89 eV for W on O (3−, spin 1/2), 4.08 eV for O on W (2−), 6.67 eV for W on O (2−), 7.18 eV for Ba on O (2−), 3.68 eV for Te on O (−, spin 1/2), 4.10 eV for O on Ba (−, spin 1/2), 5.08 eV for O on Te (−, spin 1/2), 7.66 eV for W on O (−, spin 1/2) and 8.42 eV for Ba on O (−, spin 1/2). Where a defect costs more at a greater charge, by these energies it never takes that charge with the Fermi level in the gap. For Ba on O (4−) there is only a rough estimate from PBEsol, by which it would pin the Fermi level later. Around the Ba vacancy (2−), its 11 nearest O (at first 2.72 to 3.23 Å away) move about 0.1 Å outwards.", "Ba on O (5+), Te on Ba (4+) and Te on Ba (3+) are left out, since each doesn't hold that charge here, and takes electrons from the valence band or from distant atoms. O on Ba (4−), O on Ba (3−), O on Te (6−) and O on Te (5−) are left out, since each doesn't hold that charge here, and gives electrons to the conduction band or to distant atoms. Whether a defect holds a charge was tested only in PBEsol or r²SCAN, so a state that is left out might be held with the Fermi level between r²SCAN's band edge and HSE06's. One of the runs for each of interstitial Te (5+, spin 1/2) and O on Ba (4−) gave no usable energy, so a cheaper form may have been missed. A hole or an electron in a wide orbital that is made of a band's own states is taken to move with that band's edge from r²SCAN to HSE06. The formation energies above include that change, which is 0.60 eV for the O vacancy (3+, spin 1/2) and 0.60 eV for interstitial Ba (3+, spin 1/2).", "The remaining notes are on the crystal's structure and ground state.", "The crystal lies 8 meV per atom above another structure of this formula, in space group Pnma."]}, "run_times": {"this_property": ["Our DFT code, HSE06 single point with band energies (26 atoms, 16 k-points, bands at 5 k-points): 3.2 min on 16 vCPUs (AMD EPYC).", "Our DFT code, r²SCAN single point with band energies (26 atoms, 48 k-points, bands at 4 k-points): 15 s on 16 vCPUs (AMD EPYC).", "Our DFT code, r²SCAN DFPT Γ-point phonons, permittivity and Born charges with their ground state (26 atoms, 24 k-points, further k-points of its own for the field's response): 88 s on 16 vCPUs (AMD EPYC).", "pydefect, finite-size charge corrections, 265 runs: 2 to 4 s each on 4 vCPUs, summing to 12 min.", "Its runs, timed or not, include those on the perfect crystal, and any on an element, but not those behind its hull of competing phases."]}}